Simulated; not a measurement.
{"formula": "NaBaPdH3", "space_group": "P6_3/mmc", "property": "quasiparticle band gap", "method": {"name": "G₀W₀ from r²SCAN, without phonons or spin–orbit coupling, but for the values that name the coupling", "program": "dft", "known_error": "In our tests on nine compounds of Fe, Co, Ni, Ru or Pt without moments, whose gaps are under 3 eV, G₀W₀ from r²SCAN missed the measured gap by 0.25 eV on average, and was usually too wide."}, "notes": ["For the gap with spin–orbit coupling, each band edge is moved as the coupling moves it in r²SCAN.", "The DFT code gives the quasiparticle levels, and our own scripts extrapolate them in plane waves and k-points and interpolate them onto a denser mesh of k-points.", "Coordinates of k are in the reciprocal axes of the conventional cell."], "values": {"band_gap_eV": 2.69, "gap_type": "indirect", "valence_top_at": "M", "conduction_bottom_at": "near k = (0.49, 0, 0.44)", "least_direct_gap_eV": 3.08, "least_direct_gap_at": "near k = (0.49, 0, 0.39)", "numerical_error_eV": 0.08, "quasiparticle_weight_at_valence_top": 0.75, "quasiparticle_weight_at_conduction_bottom": 0.79, "gap_between_the_same_states_in_r²SCAN_eV": 1.84, "gap_between_the_same_states_with_bare_exchange_eV": 8.4, "band_gap_with_spin_orbit_eV": 2.69, "least_direct_gap_with_spin_orbit_eV": 3.07}, "structure": {"cell": {"a": 6.066, "c": 6.055}, "sites": [["Na", "2a", 0, 0, 0], ["Ba", "2c", "1/3", "2/3", 0.25], ["Pd", "2d", "1/3", "2/3", 0.75], ["H", "6h", 0.8312, 0.6624, 0.25]], "relaxed_in": "r²SCAN", "starting_structure": "a measured one from the Crystallography Open Database"}, "ground_state": {"method": "r²SCAN", "program": "dft", "energy_above_hull_meV_per_atom": 0, "band_gap_eV": 1.84, "magnetic_order": "none"}, "notes_on_the_results": {"notes": ["On 125 k-points, with the screening and the empty bands cut off at 100 eV, G₀W₀'s gap is an unconverged 2.49 eV. Extrapolating the mesh, from 48 and 125 points, changes that by 0.00 eV. Extrapolating the basis, by runs with harder PAW files and cutoffs of up to 260 eV on a coarser mesh, and by a remainder that is fitted to higher cutoffs in small cells, changes it by +0.20 eV. An edge lies between the mesh's points, where the correction is interpolated. The numerical error is about ±0.08 eV, mostly from the basis.", "Spin–orbit coupling changes r²SCAN's gap by under 0.02 eV."]}, "run_times": {"this_property": ["G₀W₀@r²SCAN quasiparticle energies with their ground state, 4 runs (12 atoms): from 12 s (2×2×2 k-mesh, 478 bands, 100 eV screening cutoff) to 35 s (2×2×2 k-mesh, 969 bands, 165 eV screening cutoff) on 4 vCPUs, summing to 1.7 min.", "G₀W₀@r²SCAN quasiparticle energies with their ground state, 2 runs (12 atoms): 15 s (5×5×5 k-mesh, 478 bands, 100 eV screening cutoff) and 30 s (2×2×2 k-mesh, 1,877 bands, 260 eV screening cutoff) on 16 vCPUs (AMD EPYC).", "r²SCAN single point with band energies, 2 runs (12 atoms, 4×4×4 k-mesh): 5 s (bands at 3 k-points) and 7 s (bands at 22 k-points) on 4 vCPUs (AMD EPYC).", "r²SCAN+SOC single point with band energies (12 atoms, 4×4×4 k-mesh, with a search for the band edges over many further k-points): 5 s on 16 vCPUs (AMD EPYC).", "Together these used 21 vCPU-minutes."]}}